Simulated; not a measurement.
{"formula": "Sc4Sn2CN", "space_group": "P-3m1", "property": "plasma frequency and Fermi velocity", "method": {"name": "r²SCAN", "program": "The DFT code and BoltzTraP2 26.3.1", "known_error": "In our tests on 28 metals, its plasma frequencies missed the measured ones by 13% in the median and were mostly too high, most of all in the magnets Fe and FeSn, at 1.7 and 2.6 times the measured."}, "notes": ["BoltzTraP2 interpolated the bands from 423 irreducible k-points. The sums over the Fermi surface are at 300 K, without spin–orbit coupling. The plasma frequency is Drude's, unscreened. All electrons are taken to have one mean free path λ, which isn't calculated. Correlations that make electrons heavier are left out."], "structure": {"cell": {"a": 3.337, "c": 14.579}, "sites": [["Sc", "2d", "1/3", "2/3", 0.0831], ["Sc", "2d", "1/3", "2/3", 0.4191], ["Sn", "2d", "1/3", "2/3", 0.7461], ["C", "1a", 0, 0, 0], ["N", "1b", 0, 0, 0.5]], "relaxed_in": "r²SCAN", "starting_structure": "a calculated one from the Open Quantum Materials Database"}, "values": {"plasma_frequency_eV": 4.23, "rms_fermi_velocity_1e5_m_per_s": 5.29, "resistivity_times_mean_free_path_1e-16_ohm_m2": 18.4, "lowest_plasma_frequency_eV": 1.24, "highest_plasma_frequency_eV": 5.11, "resistivity_times_mean_free_path_along_best_axis_1e-16_ohm_m2": 12.7, "resistivity_times_mean_free_path_along_worst_axis_1e-16_ohm_m2": 177}, "ground_state": {"method": "r²SCAN", "program": "dft", "energy_above_hull_meV_per_atom": 19, "magnetic_order": "none"}, "notes_on_the_results": {"notes": ["The plasma frequency is 5.11 eV in the ab plane and 1.24 along c, with a root mean square of 4.23. On their own k-mesh, these sums have 0.43 states per eV and atom at the Fermi level.", "The resistivity times λ is 12.7 × 10⁻¹⁶ Ω m² in the ab plane and 177 along c, with a harmonic mean of 18.4."]}, "run_times": {"this_property": ["r²SCAN single point with band energies (8 atoms, 432 k-points, bands at 88 k-points): 18 s on 4 vCPUs (AMD EPYC).", "r²SCAN single point with band energies, 4 runs (8 atoms, 432 k-points): from 7 s (bands at 182 k-points) to 13 s (bands at 320 k-points) on 16 vCPUs (AMD EPYC), summing to 37 s.", "BoltzTraP2, band interpolation and Boltzmann transport, 3 runs (8 atoms, 5 bands): from 8 s (88 irreducible k-points) to 11 s (423 irreducible k-points) on 4 vCPUs (AMD EPYC), summing to 27 s.", "Together these used 13 vCPU-minutes."]}}